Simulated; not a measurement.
{"formula": "TaPd6Sn", "space_group": "P4/mmm", "property": "orbital make-up of the electronic states", "method": {"name": "r²SCAN, with Löwdin's projections of the states", "program": "our DFT code", "known_error": "In our tests on 61 crystals, our DFT code and VASP agreed within 0.05 eV on a centre and 1 point on a share nine times in ten, but another choice of orbitals often changes a share by 10 to 60% of itself, and typically moves a centre by 0.1 eV, or by 0.3 for an early metal's d and 0.7 for a metal's p."}, "notes": ["Our DFT code projects the states on free atoms' orbitals, made orthogonal by Löwdin's method, and our own script averages over energy, so counts and shares are approximate.", "A shell's centre is the mean energy of the middle 80% of its filled states, over all its element's atoms, and its marks are the means around their 10% and 90% points. Its count includes its share of the bonds, so a formally empty shell has one too.", "Energies are from the Fermi level, and states are counted down to −12 eV, or −17 for Ta 5d, Sn 5s and Sn 5p. A shell may have gaps between its marks, so its centre is a mean and needn't be a level. Weight in a distant band can pull a mark far out, and the centre too.", "Densities of states are of both spins, and are converged to about 5%, except beside narrow peaks and in dips. Those at the Fermi level are averaged over about 0.1 eV, so beside a steep edge they take in its tail.", "The rest of the states lies in shells that aren't named, such as most elements' outer s, or in no orbital, as between the atoms. Most metals' empty p shells aren't projected on, so their neighbours' counts and shares take in part of that weight.", "These states are calculated without spin–orbit coupling, which would split Sn 5p and Ta 5d."], "structure": {"cell": {"a": 3.961, "c": 7.97}, "sites": [["Ta", "1a", 0, 0, 0], ["Pd", "1c", 0.5, 0.5, 0], ["Pd", "1d", 0.5, 0.5, 0.5], ["Pd", "4i", 0, 0.5, 0.2379], ["Sn", "1b", 0, 0, 0.5]], "relaxed_in": "r²SCAN", "starting_structure": "a calculated one from the Alexandria database"}, "values": {"filled_shells": {"Ta 5d": {"electrons_per_atom": 3.6, "centre_eV": -3.91, "lower_mark_eV": -6.0, "upper_mark_eV": -1.1}, "Pd 4d": {"electrons_per_atom": 9.3, "centre_eV": -3.67, "lower_mark_eV": -5.7, "upper_mark_eV": -1.7}, "Sn 5s": {"electrons_per_atom": 1.4, "centre_eV": -8.08, "lower_mark_eV": -10.0, "upper_mark_eV": -2.0}, "Sn 5p": {"electrons_per_atom": 2.6, "centre_eV": -4.29, "lower_mark_eV": -6.4, "upper_mark_eV": -0.6}}, "states_at_the_fermi_level_per_eV_per_atom": 0.43, "mean_states_per_eV_per_atom_in_ranges_from_the_fermi_level": {"−1.5 to 0 eV": 0.46, "−0.3 to 0 eV": 0.29, "0 to 0.3 eV": 0.6, "0 to 1.5 eV": 0.73}, "shares_at_the_fermi_level_percent": {"Pd 4d": 41, "Ta 5d": 26, "Sn 5p": 23, "the rest": 9}, "states_at_the_fermi_level_per_eV_per_atom_of_its_element": {"Ta 5d": 0.9, "Pd 4d": 0.23, "Sn 5s": 0.013, "Sn 5p": 0.81}}, "ground_state": {"method": "r²SCAN", "program": "our DFT code", "energy_above_hull_meV_per_atom": 14, "magnetic_order": "none"}, "notes_on_the_results": {"notes": ["Within 1.5 eV of the Fermi level the density of states, per eV and atom and averaged over about 0.1 eV, is highest (1.03) at −1.30 eV. Within 1.5 eV of the Fermi level it is lowest (0.15) at −0.55 eV."]}, "run_times": {"this_property": ["Our DFT code, r²SCAN single point with density of states (8 atoms, 405 k-points, 2,601-point k-mesh for the density of states): 12 s on 16 vCPUs (AMD EPYC)."]}}